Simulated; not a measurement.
{"formula": "PtSnS4", "space_group": "C2/m", "property": "infrared spectrum", "method": {"name": "r²SCAN+rVV10, from the harmonic vibrations at Γ and the Born charges, with the response to a field in r²SCAN", "program": "dft", "known_error": "In our tests of r²SCAN on 200 measured infrared and Raman lines of 41 crystals, half of the frequencies were within 1.6% and nine in ten within 7%, soft ones worst, but no intensity was compared with a measurement."}, "notes": ["By symmetry, the optical modes are 4Ag + 2Bg, seen in Raman spectra alone; and 3Au + 6Bu, seen in infrared spectra alone.", "Only a few kinds of bond are examined in naming a mode's motion, so it may also stretch others.", "The lines are at their harmonic, transverse frequencies. Stability away from Γ wasn't calculated. Intensities are areas, averaged over directions and for a mole of the formula as it's written. A relative one has the largest as 100, and is null where symmetry forbids the line. Brackets give the direction of the field that is absorbed. Only the main shares of the kinetic energy are given.", "The values leave out spin–orbit coupling.", "The remaining notes are on the crystal's structure and ground state.", "The gap in r²SCAN+rVV10 is typically 20 to 30% too narrow, by our tests."], "caution": "Some of these results are doubtful; see the notes after them.", "structure": {"cell": {"a": 11.412, "b": 3.605, "c": 6.221, "beta": 100.86}, "sites": [["Pt", "2a", 0, 0, 0], ["Sn", "2d", 0, 0.5, 0.5], ["S", "4i", 0.1247, 0, 0.3552], ["S", "4i", 0.3841, 0, 0.1063]], "relaxed_in": "r²SCAN+rVV10", "starting_structure": "a calculated one from the Alexandria database"}, "values": {"infrared_active_lines": 9, "strongest_line_cm-1": 267, "its_intensity_km_per_mol": 281, "total_intensity_km_per_mol": 1249, "highest_polar_longitudinal_frequency_cm-1": 343, "lines": [{"frequency_cm-1": 106, "symmetry": "Bu (⊥ b)", "relative_intensity": 4, "raman_active": false, "kinetic_energy": "Sn 52%, Pt 32%, S 16%"}, {"frequency_cm-1": 110, "symmetry": "Au (∥ b)", "relative_intensity": 32, "raman_active": false, "kinetic_energy": "Sn 58%, Pt 29%"}, {"frequency_cm-1": 172, "symmetry": "Bu (⊥ b)", "relative_intensity": 79, "raman_active": false, "kinetic_energy": "Sn 60%, Pt 24%, S 16%"}, {"frequency_cm-1": 220, "symmetry": "Bg", "relative_intensity": null, "raman_active": true, "kinetic_energy": "S 100%", "motion": "stretches Sn–S"}, {"frequency_cm-1": 259, "symmetry": "Ag", "relative_intensity": null, "raman_active": true, "kinetic_energy": "S 100%", "motion": "stretches Sn–S"}, {"frequency_cm-1": 259, "symmetry": "Au (∥ b)", "relative_intensity": 82, "raman_active": false, "kinetic_energy": "S 82%, Sn 15%", "motion": "stretches Sn–S"}, {"frequency_cm-1": 267, "symmetry": "Bu (⊥ b)", "relative_intensity": 100, "raman_active": false, "kinetic_energy": "S 70%, Pt 28%", "motion": "stretches Pt–S"}, {"frequency_cm-1": 289, "symmetry": "Bg", "relative_intensity": null, "raman_active": true, "kinetic_energy": "S 100%", "motion": "stretches Pt–S"}, {"frequency_cm-1": 289, "symmetry": "Au (∥ b)", "relative_intensity": 99, "raman_active": false, "kinetic_energy": "S 76%, Pt 24%", "motion": "stretches Pt–S"}, {"frequency_cm-1": 303, "symmetry": "Bu (⊥ b)", "relative_intensity": 20, "raman_active": false, "kinetic_energy": "S 81%", "motion": "stretches Sn–S"}, {"frequency_cm-1": 305, "symmetry": "Ag", "relative_intensity": null, "raman_active": true, "kinetic_energy": "S 100%", "motion": "stretches Pt–S"}, {"frequency_cm-1": 320, "symmetry": "Ag", "relative_intensity": null, "raman_active": true, "kinetic_energy": "S 100%", "motion": "stretches Sn–S"}, {"frequency_cm-1": 331, "symmetry": "Bu (⊥ b)", "relative_intensity": 9, "raman_active": false, "kinetic_energy": "S 74%, Pt 17%", "motion": "stretches Pt–S"}, {"frequency_cm-1": 337, "symmetry": "Bu (⊥ b)", "relative_intensity": 20, "raman_active": false, "kinetic_energy": "S 84%", "motion": "stretches Sn–S"}, {"frequency_cm-1": 345, "symmetry": "Ag", "relative_intensity": null, "raman_active": true, "kinetic_energy": "S 100%", "motion": "stretches Pt–S"}]}, "ground_state": {"method": "r²SCAN+rVV10", "program": "dft", "energy_above_hull_meV_per_atom": 3, "magnetic_order": "none"}, "notes_on_the_results": {"notes": ["The second strongest line, at 289 cm⁻¹, is 99% as strong as the strongest, so a small error could make them change places.", "The Born charges, as means over directions and each element's atoms, are 0.85 for Pt, 3.91 for Sn and −1.19 for S. A line's dipole needn't follow from the mean Born charges, since their principal values run from −0.41 to 2.51 for Pt, from 1.47 to 5.69 for Sn and from −2.21 to 0.09 for S."]}, "run_times": {"this_property": ["r²SCAN+rVV10 finite-difference Γ-point phonons with their ground state (6 atoms, 128 k-points): 20 s on 16 vCPUs (AMD EPYC).", "r²SCAN DFPT permittivity and Born charges with their ground state (6 atoms, 128 k-points, further k-points of its own for the field's response): 19 s on 16 vCPUs (AMD EPYC).", "Together these used 10 vCPU-minutes."]}}